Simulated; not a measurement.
{"formula": "ScInSe2", "space_group": "R-3m", "property": "Seebeck coefficient against doping and temperature", "of": {"carriers": "holes"}, "method": {"name": "Boltzmann equation at a constant relaxation time, on r²SCAN's bands with spin–orbit coupling and without rVV10", "program": "The DFT code and BoltzTraP2 26.3.1", "known_error": "In our tests on 18 doped crystals with gaps under 1 eV in r²SCAN, it missed 76 measured coefficients by 24 μV/K in the median, and nine in ten by under 100."}, "notes": ["The undoped values hang on the gap, and the coefficient above all on the assumption that electrons and holes have the same relaxation time.", "Each mass is that of one parabolic band with as many holes and the same conductivity or Seebeck coefficient. Those are of the holes alone, and count the undoped crystal's own among them.", "The values without an axis are for grains of all orientations side by side.", "While one sign of carrier conducts, the coefficient depends on how the relaxation time changes with energy, and not on its length. The second set of values has scattering in proportion to the density of states, which in doped crystals missed measurements by more, nearly always falling short, and sometimes had the wrong sign.", "The highest power factor is sought among the dopings of 10¹⁷ to 10²¹ per cm³ that give the coefficient the carriers' own sign, and leave the Fermi level within 0.5 eV of the gap.", "Doping only moves the Fermi level in the static crystal's bands, which is crude at 10²¹ per cm³. Phonon drag and polarons are left out, and whether the crystal can be so doped or so heated isn't calculated."], "caution": "Some of these results are doubtful; see the notes after them.", "structure": {"cell": {"a": 3.896, "c": 22.827}, "sites": [["Sc", "3a", 0, 0, 0], ["In", "3b", 0, 0, 0.5], ["Se", "6c", 0, 0, 0.2665]], "relaxed_in": "r²SCAN+rVV10", "starting_structure": "a calculated one, made by putting other elements into a structure from the Materials Project or the Crystallography Open Database and relaxing it with the learned potential PET-OMat"}, "values": {"net_doping_per_cm3": [1e+18, 1e+19, 1e+20, 1e+21], "seebeck_coefficient_microvolt_per_K": {"300 K": [306, 138, 37, null], "600 K": [136, 175, 74, null], "900 K": [88, 111, 103, null]}, "seebeck_coefficient_with_scattering_by_density_of_states_microvolt_per_K": {"300 K": [267, 99, 17, null], "600 K": [206, 154, 36, null], "900 K": [151, 138, 58, null]}, "seebeck_coefficient_by_axis_microvolt_per_K": {"a": {"300 K": [296, 140, 40, null], "600 K": [1, 138, 78, null], "900 K": [-29, 21, 106, null]}, "c": {"300 K": [311, 137, 36, null], "600 K": [239, 197, 71, null], "900 K": [185, 178, 102, null]}}, "conductivity_over_relaxation_time_1e18_per_ohm_m_s": {"300 K": [0.14, 1.3, 11, null], "600 K": [0.83, 1.5, 10, null], "900 K": [2.9, 3.2, 10, null]}, "conductivity_over_relaxation_time_by_axis_1e18_per_ohm_m_s": {"a": {"300 K": [0.072, 0.67, 5.9, null], "600 K": [0.54, 0.83, 5.8, null], "900 K": [2.0, 2.1, 5.8, null]}, "c": {"300 K": [0.27, 2.5, 20, null], "600 K": [1.4, 2.8, 19, null], "900 K": [4.7, 5.6, 19, null]}}, "undoped_seebeck_coefficient_microvolt_per_K": {"300 K": 236, "600 K": 122, "900 K": 85}, "undoped_seebeck_coefficient_with_scattering_by_density_of_states_microvolt_per_K": {"300 K": 409, "600 K": 212, "900 K": 152}, "undoped_seebeck_coefficient_by_axis_microvolt_per_K": {"a": {"300 K": 4, "600 K": -27, "900 K": -35}, "c": {"300 K": 424, "600 K": 243, "900 K": 186}}, "undoped_conductivity_over_relaxation_time_1e18_per_ohm_m_s": {"300 K": 0.029, "600 K": 0.79, "900 K": 2.8}, "undoped_conductivity_over_relaxation_time_by_axis_1e18_per_ohm_m_s": {"a": {"300 K": 0.019, "600 K": 0.53, "900 K": 1.9}, "c": {"300 K": 0.048, "600 K": 1.3, "900 K": 4.6}}, "undoped_carriers_of_each_sign_per_cm3": {"300 K": 1.7e+17, "600 K": 5.3e+18, "900 K": 2.1e+19}, "fermi_level_below_the_valence_band_top_eV": {"300 K": [-0.03, 0.06, 0.28, null], "600 K": [-0.01, 0.03, 0.27, null], "900 K": [0.04, 0.06, 0.25, null]}, "conductivity_mass_in_electron_masses": {"300 K": [0.21, 0.22, 0.27, null], "600 K": [0.23, 0.23, 0.27, null], "900 K": [0.25, 0.25, 0.28, null]}, "seebeck_mass_in_electron_masses": {"300 K": [0.25, 0.25, 0.27, null], "600 K": [0.26, 0.26, 0.27, null], "900 K": [0.27, 0.27, 0.28, null]}, "highest_power_factor_over_relaxation_time_1e10_W_per_m_K2_s": {"300 K": 2.5, "600 K": 6.4, "900 K": 11}, "doping_at_that_power_factor_per_cm3": {"300 K": 1e+19, "600 K": 4e+19, "900 K": 1e+20}, "seebeck_coefficient_at_that_power_factor_microvolt_per_K": {"300 K": 135, "600 K": 123, "900 K": 103}, "gap_of_these_bands_eV": 0.24}, "ground_state": {"method": "r²SCAN+rVV10", "program": "dft", "energy_above_hull_meV_per_atom": 36, "magnetic_order": "none"}, "notes_on_the_results": {"notes": ["The undoped crystal's own electrons and holes change the coefficient by 10 μV/K or more up to 10¹⁹ per cm³ at 600 K and up to 10¹⁹ at 900 K, and the second set's often at heavier doping and lower temperature too. Those values hang on the gap, and on giving electrons and holes the same relaxation time. r²SCAN usually makes a gap too narrow. HSE06 gives these bands a gap of 0.45 eV.", "The bands have a gap of 0.24 eV, against a gap of 0.26 eV without spin–orbit coupling.", "Within 0.3 eV of their top, the valence bands have maxima at the zone-boundary point k = (0, 0, 1.5) (one valley). Here k is in the reciprocal axes of the conventional cell. Valleys with a barrier of under 15 meV between them count as one. Where two bands cross, the interpolation can make the crossing look like a valley.", "The sums count the calculated bands' states within 1.2 eV of the band edges, with BoltzTraP2's limit on the Fermi function's argument (fd._FD_XMAX) set to 60. For the second set, our script finds the mean squared velocity at each energy in bins of 0.005 meV, on up to eight randomly shifted k-meshes.", "BoltzTraP2 interpolated the bands from 255 k-points that symmetry leaves distinct, and misses further points near the edges by about 1 meV. As a check, the sums were repeated with those further points in the interpolation, and on a coarser mesh of the interpolated bands, each time with other random shifts. That changes the given tables of Seebeck coefficients and conductivities by 1% or less, with a coefficient's size taken as at least 86 μV/K and at most 500.", "A null Seebeck coefficient at one doping is where the Fermi level would lie over 0.5 eV beyond the gap, which wasn't calculated.", "The remaining notes are on the crystal's structure and ground state.", "In r²SCAN+rVV10, a gap as narrow as this crystal's is often half the real one, or less."]}, "run_times": {"this_property": ["r²SCAN single point, 2 runs (4 atoms): 4 s (400 k-points) and 6 s (100 k-points) on 4 vCPUs.", "r²SCAN single point with band energies, 2 runs (4 atoms, 256 k-points): 5 s (bands at 53 k-points) and 6 s (bands at 150 k-points) on 4 vCPUs (AMD EPYC 9R45).", "r²SCAN+SOC single point with band energies, 3 runs (4 atoms, 242 k-points): from 14 s (bands at 34 k-points) to 17 s (bands at 59 k-points) on 4 vCPUs (AMD EPYC), summing to 46 s.", "r²SCAN+SOC single point with band energies (4 atoms, 242 k-points, bands at 152 k-points): 11 s on 16 vCPUs (AMD EPYC).", "BoltzTraP2, band interpolation and Boltzmann transport, 3 runs (4 atoms, 4 bands): from 22 s to 39 s (both of those: 255 irreducible k-points) on 4 vCPUs (Intel Xeon), summing to 86 s.", "BoltzTraP2, band interpolation and search for valleys (4 atoms, 4 bands, 255 irreducible k-points): 12 s on 4 vCPUs (AMD EPYC).", "Together these used 14 vCPU-minutes."]}}